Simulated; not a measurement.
{"formula": "Fr2PbPoSe", "space_group": "P2_1/m", "property": "orbital make-up of the electronic states", "method": {"name": "r²SCAN+rVV10, with Löwdin's projections of the states", "program": "our DFT code", "known_error": "In our tests on 61 crystals, our DFT code and VASP agreed within 0.05 eV on a centre and 1 point on a share nine times in ten, but another choice of orbitals often changes a share by 10 to 60% of itself, and typically moves a centre by 0.1 eV, or by 0.3 for an early metal's d and 0.7 for a metal's p."}, "notes": ["Our DFT code projects the states on free atoms' orbitals, made orthogonal by Löwdin's method, and our own script averages over energy, so counts and shares are approximate.", "A shell's centre is the mean energy of the middle 80% of its filled states, over all its element's atoms, and its marks are the means around their 10% and 90% points. Its count includes its share of the bonds, so a formally empty shell has one too.", "Energies are from the valence-band top, and states are counted down to −17 eV. A shell may have gaps between its marks, so its centre is a mean and needn't be a level. Weight in a distant band can pull a mark far out, and the centre too.", "The shares of the highest filled and the lowest empty state are means over any states that are degenerate with them. Those within 0.3 eV can differ, since a flatter band nearby can outweigh that state.", "The rest of the states lies in shells that aren't named, such as most elements' outer s, or in no orbital, as between the atoms. Most metals' empty p shells aren't projected on, so their neighbours' counts and shares take in part of that weight.", "These states are calculated without spin–orbit coupling, which would split Pb 6p, Po 6p and Se 4p, and could mix or swap the make-up of the band edges.", "The remaining notes are on the crystal's structure and ground state.", "Nearly all the compounds of Fr and Po from which the hull is built are copies of like elements' compounds, so a missing competing phase is likelier than usual.", "The ground state's two gaps alone don't show whether spin–orbit coupling has inverted the bands.", "Without spin–orbit coupling, the gap in r²SCAN+rVV10 of a compound of Pb, Bi or Po can be far wider than the real one, as it is in PbTe and Bi₂Te₃.", "With spin–orbit coupling a gap in r²SCAN+rVV10 is usually too narrow, unless the bands are inverted, so it needn't be nearer the real one than the gap without."], "values": {"filled_shells": {"Pb 6s": {"electrons_per_atom": 1.8, "centre_eV": -7.53, "lower_mark_eV": -10.1, "upper_mark_eV": -3.3}, "Pb 6p": {"electrons_per_atom": 2.0, "centre_eV": null, "lower_mark_eV": null, "upper_mark_eV": -0.8}, "Po 6p": {"electrons_per_atom": 4.7, "centre_eV": -1.05, "lower_mark_eV": -3.0, "upper_mark_eV": -0.3}, "Se 4p": {"electrons_per_atom": 5.0, "centre_eV": -1.2, "lower_mark_eV": -3.3, "upper_mark_eV": -0.5}}, "shares_within_0.3_eV_of_the_valence_band_top_percent": {"Po 6p": 57, "Se 4p": 22, "Pb 6s": 8, "Pb 6p": 7, "the rest": 5}, "shares_within_0.3_eV_of_the_conduction_band_bottom_percent": {"Pb 6p": 59, "Po 6p": 13, "Se 4p": 6, "Pb 6s": 5, "the rest": 16}, "shares_of_the_highest_filled_state_percent": {"Po 6p": 53, "Se 4p": 26, "Pb 6s": 13, "Pb 6p": 4, "the rest": 4}, "shares_of_the_lowest_empty_state_percent": {"Pb 6p": 65, "Po 6p": 9, "Pb 6s": 5, "Se 4p": 5, "the rest": 16}}, "structure": {"cell": {"a": 10.102, "b": 4.781, "c": 10.814, "beta": 102.89}, "sites": [["Fr", "2e", 0.1341, 0.25, 0.3842], ["Fr", "2e", 0.2872, 0.25, 0.8989], ["Pb", "2e", 0.5162, 0.25, 0.379], ["Po", "2e", 0.6307, 0.25, 0.7945], ["Se", "2e", 0.7743, 0.25, 0.3548]], "relaxed_in": "r²SCAN+rVV10", "starting_structure": "a guess, made by putting other elements into another crystal's structure, with its cell estimated from like compounds, by learned potentials and a fit to DFT's volumes"}, "ground_state": {"method": "r²SCAN+rVV10", "program": "our DFT code", "energy_above_hull_meV_per_atom": 10, "magnetic_order": "none"}, "notes_on_the_results": {"notes": ["Part of Pb 6p lies far down, among the s bands, which pull its lower mark down to −9.7 eV, and can pull its centre too, which comes out at −2.45 eV, so neither is given as a value."]}, "run_times": {"this_property": ["Our DFT code, r²SCAN+rVV10 single point with density of states (10 atoms, 54 k-points, 432-point k-mesh for the density of states): 1.8 min on 16 vCPUs (Intel Xeon)."]}}